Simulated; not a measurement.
{"formula": "FeCo", "space_group": "Cmmm", "property": "plasma frequency and Fermi velocity", "method": {"name": "r²SCAN", "program": "The DFT code and BoltzTraP2 26.3.1", "known_error": "In our tests on 28 metals, its plasma frequencies missed the measured ones by 13% in the median and were mostly too high, most of all in the magnets Fe and FeSn, at 1.7 and 2.6 times the measured."}, "notes": ["BoltzTraP2 interpolated the bands from 456 irreducible k-points. The sums over the Fermi surface are at 300 K, without spin–orbit coupling. The plasma frequency is Drude's, unscreened. All electrons are taken to have one mean free path λ, which isn't calculated. Correlations that make electrons heavier are left out.", "These are the figures of the magnetic order that is given, and can change much with that order.", "The remaining notes are on the crystal's structure and ground state.", "r²SCAN puts the magnetic metals Cr, Fe and Co too low in energy beside many of their compounds, so one that has been made can seem unstable, most of all where that element is among its competing phases.", "r²SCAN can give a metal moments that are too large, or that the real one lacks, and can choose the wrong order."], "values": {"plasma_frequency_eV": 6.94, "rms_fermi_velocity_1e5_m_per_s": 6.51, "resistivity_times_mean_free_path_1e-16_ohm_m2": 8.54, "lowest_plasma_frequency_eV": 6.58, "highest_plasma_frequency_eV": 7.23, "resistivity_times_mean_free_path_along_best_axis_1e-16_ohm_m2": 8.23, "resistivity_times_mean_free_path_along_worst_axis_1e-16_ohm_m2": 8.9, "spin_polarisation_of_current_percent": 68}, "structure": {"cell": {"a": 4.004, "b": 12.051, "c": 2.828}, "sites": [["Fe", "2a", 0, 0, 0], ["Fe", "4j", 0, 0.1685, 0.5], ["Co", "2c", 0.5, 0, 0.5], ["Co", "4i", 0, 0.3342, 0]], "relaxed_in": "r²SCAN", "starting_structure": "a calculated one from the Alexandria database"}, "ground_state": {"method": "r²SCAN", "program": "dft", "energy_above_hull_meV_per_atom": 68, "magnetic_order": "ferromagnetic"}, "notes_on_the_results": {"notes": ["The plasma frequency is 7.23 eV along b, 7.00 along a and 6.58 along c, with a root mean square of 6.94.", "The resistivity times λ is 8.23 × 10⁻¹⁶ Ω m² along b, 8.52 along c and 8.90 along a, with a harmonic mean of 8.54.", "The mean plasma frequency is 6.36 eV for the majority spin and 2.79 eV for the minority spin, which add in squares. In these sums the two spins have 0.13 and 0.37 states per eV and atom, with root-mean-square velocities of 11.7 and 3.04 × 10⁵ m/s. With one relaxation time, the current's spin polarisation is 68%, in favour of the majority spin.", "The remaining notes are on the crystal's structure and ground state.", "The crystal lies 68 meV per atom above another structure of this formula, a measured one (COD 9004229) in space group Pm-3m."]}, "run_times": {"this_property": ["r²SCAN single point with band energies, 3 runs (6 atoms, 1,152 k-points, spin-polarised): from 17 s (bands at 190 k-points) to 32 s (bands at 456 k-points) on 16 vCPUs (Intel Xeon), summing to 73 s.", "BoltzTraP2, band interpolation and Boltzmann transport, 2 runs (6 atoms, 13 bands): 23 s (456 irreducible k-points) and 24 s (190 irreducible k-points) on 4 vCPUs (AMD EPYC).", "Together these used 23 vCPU-minutes."]}}